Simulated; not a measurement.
{"series": "Knocking atoms off a rearranged form of amorphous HfO₂ with F, then modified (added HF: 8 in the cell, or 6.7 per nm²), along the normal", "what_changes": "the kicked atoms", "about": "These values are gathered from the members' own records, and the series may have further members that aren't given here. A pair of members is compared in the methods that have both. The methods disagree on it if two put it in opposite orders, each by more than any stated margin, and it's otherwise too close to tell if one is within that margin. Signs are counted likewise. A percentage is null where the mean size is within the margin. Agreement between methods doesn't show that they're right.", "quantities": [{"quantity": "the least kick that takes it off, in eV", "methods_and_checks": ["Molecular dynamics in r²SCAN in VASP, on few k-points, with each threshold found to within 3%. Where surfaces are compared, each has one site, chosen for its few bonds to the host, and beside a foreign atom if any is. It needn't be the easiest site. A group's atoms all get the same velocity, and the threshold for a recoil of just one of them could be quite different. A sample was searched again in other functionals. Three thresholds in r²SCAN were checked against electron-beam damage. A threshold's largest part is the energy to free an atom, which was checked by 24 elements' cohesive energies, without zero-point or spin–orbit terms. In r²SCAN those are a mean of 0.36 eV (6%) off, and the differences between elements 0.51 eV (25%), of which 94% have the right sign. The three thresholds meet the marks that were set beforehand, and those differences miss theirs, of 20%. Neither check has a surface of this sort, so it's unchecked."], "members": [{"member": "HfF from atom 68, with 8 bonds to Hf and O", "note": "HfFO(OH)(OH₂) leaves. Its own record lists doubts.", "r²SCAN": 26.1}, {"member": "HfF₂ from atom 63, with 5 bonds to F", "note": "HfF₄ leaves. Its own record lists doubts.", "r²SCAN": 6.01}, {"member": "HfF₅ from atom 63, with 5 bonds to F and Hf", "note": "HfF₄ leaves. Its own record lists doubts.", "r²SCAN": 7.04}]}, {"quantity": "the frozen removal energy, in eV", "methods_and_checks": ["In VASP, on few k-points. The energy to take the kicked atoms far away with every atom frozen, theirs and the slab's, as single points on the r²SCAN structure. The slab and the free atoms are each neutral, and each the lowest that a few starting spins led to. The other methods start from r²SCAN's electronic states, and only rVV10 has long-range dispersion. Nothing relaxes, so it's more than a desorption energy. It can't be measured."], "members": [{"member": "HfF from atom 68, with 8 bonds to Hf and O", "note": "Its own record lists doubts.", "r²SCAN": 21.14, "r²SCAN+rVV10": 21.63, "PBEsol": 20.82, "RPBE": 18.01, "HSE06": 21.1}, {"member": "HfF₂ from atom 63, with 5 bonds to F", "note": "Its own record lists doubts.", "r²SCAN": 16.51, "r²SCAN+rVV10": 16.84, "PBEsol": 15.69, "RPBE": 13.89, "HSE06": 17.02}, {"member": "HfF₅ from atom 63, with 5 bonds to F and Hf", "note": "Its own record lists doubts.", "r²SCAN": 12.71, "r²SCAN+rVV10": 13.19, "PBEsol": 11.95, "RPBE": 9.93, "HSE06": 12.62}], "agreement": {"margin": 0.1, "all methods": {"on_each_member's_sign": {"agree": 3, "disagree": 0}, "on_each_pair's_order": {"agree": 3, "disagree": 0}}, "r²SCAN+rVV10 against r²SCAN": {"on_each_member's_sign": {"agree": 3, "disagree": 0}, "on_each_pair's_order": {"agree": 3, "disagree": 0}, "mean_difference": 0.433, "mean_absolute_difference_as_percent_of_the_mean_size": 2.6, "mean_absolute_difference_in_changes_between_members_as_percent_of_their_mean_size": 1.9}, "PBEsol against r²SCAN": {"on_each_member's_sign": {"agree": 3, "disagree": 0}, "on_each_pair's_order": {"agree": 3, "disagree": 0}, "mean_difference": -0.633, "mean_absolute_difference_as_percent_of_the_mean_size": 3.8, "mean_absolute_difference_in_changes_between_members_as_percent_of_their_mean_size": 5.9}, "RPBE against r²SCAN": {"on_each_member's_sign": {"agree": 3, "disagree": 0}, "on_each_pair's_order": {"agree": 3, "disagree": 0}, "mean_difference": -2.84, "mean_absolute_difference_as_percent_of_the_mean_size": 16.9, "mean_absolute_difference_in_changes_between_members_as_percent_of_their_mean_size": 6.0}, "HSE06 against r²SCAN": {"on_each_member's_sign": {"agree": 3, "disagree": 0}, "on_each_pair's_order": {"agree": 3, "disagree": 0}, "mean_difference": 0.127, "mean_absolute_difference_as_percent_of_the_mean_size": 1.3, "mean_absolute_difference_in_changes_between_members_as_percent_of_their_mean_size": 7.1}}}]}